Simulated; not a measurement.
{"formula": "MnCr3Te8", "space_group": "R-3m", "property": "magnetic moments under pressure", "method": {"name": "r²SCAN+rVV10, from cells of slightly less and more volume with the shape and atoms relaxed, at 0 K", "program": "dft", "known_error": "In our tests of r²SCAN on three strongly magnetic metals, the net moment's fall with pressure was within 12% of the measured one in two of them, but three times too small in YFe₂, and in 29 crystals whose d ln m/d ln V was 1 or more, another meta-GGA found no magnetic order in half, and typically differed by a factor of two in the rest."}, "notes": ["Its molecules, chains or layers are only weakly bound to one another, so the modulus, and any slope per GPa, is rough.", "The values leave out spin–orbit coupling.", "The remaining notes are on the crystal's structure and ground state.", "r²SCAN+rVV10 can give a metal moments that are too large, or that the real one lacks, and can choose the wrong order."], "values": {"log_moment_slope_with_log_volume": 0.46, "hydrostatic_bulk_modulus_GPa": 33.3}, "structure": {"cell": {"a": 7.603, "c": 19.224}, "sites": [["Mn", "3a", 0, 0, 0], ["Cr", "9e", 0.5, 0, 0], ["Te", "6c", 0, 0, 0.2514], ["Te", "18h", 0.1663, 0.8337, 0.0814]], "relaxed_in": "r²SCAN+rVV10", "starting_structure": "a calculated one from the Alexandria database"}, "ground_state": {"method": "r²SCAN+rVV10", "program": "dft", "energy_above_hull_meV_per_atom": 20, "magnetic_order": "ferromagnetic"}, "notes_on_the_results": {"notes": ["With 2% less and more volume (steps of 0.02 in ln V), and the shape and atoms relaxed, in the same magnetic order, the pressure changes by +0.71 and −0.62 GPa, which is a bulk modulus of 33.3 GPa. Each 1% of volume changes a by 0.25% and c by 0.50%.", "The integral of the spin density's size, which is 1.33 μB per atom, changes by −0.91% when squeezed and by +0.91% when stretched, so d ln m/d ln V is 0.46. The net moment changes by −0.006 and +0.001 μB per formula unit.", "The remaining notes are on the crystal's structure and ground state.", "The crystal's relaxation began in space group C2/m with 12 atoms in the primitive cell, and ended within 0.03 Å of the higher symmetry of space group R-3m."]}, "run_times": {"this_property": ["r²SCAN+rVV10 relaxation in a fixed cell, 9 runs (12 atoms, 300 k-points, spin-polarised): from 54 s (2 steps) to 1.7 min (4 steps) on 16 vCPUs (Intel Xeon), summing to 11 min."]}}